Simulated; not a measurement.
{"formula": "SrNiPuO6", "space_group": "C2/c", "property": "orbital make-up of the electronic states", "method": {"name": "r²SCAN+U (U = 2.4 eV on Ni and 1 eV on Pu), with Löwdin's projections of the states", "program": "dft", "known_error": "We haven't tested it with a U on an f shell, and without a U another choice of orbitals often changes a share by 10 to 60% of itself, and typically moves a centre by 0.1 eV, or by 0.3 for an early metal's d and 0.7 for a metal's p."}, "notes": ["The DFT code projects the states on free atoms' orbitals, made orthogonal by Löwdin's method, and our own script averages over energy, so counts and shares are approximate.", "A shell's centre is the mean energy of the middle 80% of its filled states, over all its element's atoms, and its marks are the means around their 10% and 90% points. Its count includes its share of the bonds, so a formally empty shell has one too.", "What a shell has below the lowest energy that is counted, as in the 2s bands of N, O and F, is left out, so its count can be short.", "Energies are from the valence-band top, and states are counted down to −12 eV. A shell may have gaps between its marks, so its centre is a mean and needn't be a level. Weight in a distant band can pull a mark far out, and the centre too.", "The U lowers the filled states of the shell that it acts on and raises the empty ones, so these figures depend on its size.", "In reality the 5f states of Pu are much changed by spin–orbit coupling and by correlation, which are left out, so their figures are only a rough guide.", "The shares of the highest filled and the lowest empty state are means over any states that are degenerate with them. Those within 0.3 eV can differ, since a flatter band nearby can outweigh that state.", "The rest of the states lies in shells that aren't named, such as most elements' outer s, or in no orbital, as between the atoms. Most metals' empty p shells aren't projected on, so their neighbours' counts and shares take in part of that weight.", "The empty d shell of Sr is projected on for the shares, and not for the counts.", "The d shells of Sr and Pu are wide enough to take in part of the neighbours' states, so their weight in the filled states can be too high.", "The remaining notes are on the crystal's structure and ground state.", "In our tests on oxides, the gap in r²SCAN with a U missed measured ones by 0.5 eV on average, and was about as often too wide as too narrow.", "With spin–orbit coupling a gap in r²SCAN+U is usually too narrow, so it needn't be nearer the real one than the gap without.", "r²SCAN+U can choose the wrong magnetic order, or give one to a crystal that really has none.", "With a U, an order of the d orbitals can distort a crystal far more than it really does."], "caution": "The crystal's structure or ground state is in some doubt; see the notes after the results.", "structure": {"cell": {"a": 5.316, "b": 8.787, "c": 10.967, "beta": 92.02}, "sites": [["Sr", "4a", 0, 0, 0], ["Ni", "4e", 0, 0.3232, 0.25], ["Pu", "4e", 0, 0.6591, 0.25], ["O", "8f", 0.128, 0.4839, 0.351], ["O", "8f", 0.1697, 0.1929, 0.855], ["O", "8f", 0.1726, 0.1762, 0.3455]], "relaxed_in": "r²SCAN+U (U = 2.4 eV on Ni and 1 eV on Pu)", "starting_structure": "a calculated one from the Alexandria database"}, "values": {"filled_shells": {"Ni 3d": {"electrons_per_atom": 8.0, "centre_eV": -3.34, "lower_mark_eV": -5.0, "upper_mark_eV": -1.0}, "Pu 6d": {"electrons_per_atom": 1.6, "centre_eV": -3.77, "lower_mark_eV": -5.0, "upper_mark_eV": -1.8}, "Pu 5f": {"electrons_per_atom": 4.7, "centre_eV": -2.04, "lower_mark_eV": -3.7, "upper_mark_eV": -0.9}, "O 2p": {"electrons_per_atom": 4.7, "centre_eV": -2.46, "lower_mark_eV": -4.6, "upper_mark_eV": -0.5}}, "shares_within_0.3_eV_of_the_valence_band_top_percent": {"O 2p": 73, "Ni 3d": 16, "Pu 5f": 5, "Sr 4d": 1, "the rest": 5}, "shares_within_0.3_eV_of_the_conduction_band_bottom_percent": {"O 2p": 44, "Ni 3d": 30, "Pu 5f": 20, "Sr 4d": 1, "Pu 6d": 1, "the rest": 4}, "shares_of_the_highest_filled_state_percent": {"O 2p": 75, "Ni 3d": 16, "Pu 5f": 4, "Sr 4d": 1, "the rest": 5}, "shares_of_the_lowest_empty_state_percent": {"O 2p": 43, "Ni 3d": 30, "Pu 5f": 22, "Sr 4d": 1, "Pu 6d": 1, "the rest": 3}}, "ground_state": {"method": "r²SCAN+U", "program": "dft", "energy_above_hull_meV_per_atom": 124, "magnetic_order": "antiferromagnetic"}, "notes_on_the_results": {"notes": ["The remaining notes are on the crystal's structure and ground state.", "The crystal's relaxation began in space group P-31c with 18 atoms in the primitive cell, and didn't keep that symmetry.", "The ground state's moments on plutonium are the spins alone, without the orbital moments that spin–orbit coupling brings. The real moments on plutonium, and their order, may be quite different, or they may vanish.", "Against the structure on which the magnetic orders were first compared, the lowest one's relaxation strains the crystal by up to 3.4% and shifts atoms by up to 0.14 Å.", "The electrons with a U may settle in several states, and this is the lowest that a search found in this cell.", "The ground state's band edges weren't searched for again with spin–orbit coupling, so its gap with that may be too wide."]}, "run_times": {"this_property": ["r²SCAN+U single point with density of states, 2 runs (72 atoms, 3×3×3 k-mesh, 210-point k-mesh for the density of states, spin-polarised): 23 to 27 min each on 16 vCPUs (Intel Xeon).", "Of these, the runs added for the analysis of the shells (methods run: r²SCAN+U) used 7.3 vCPU-hours.", "Of these, the runs added for the analysis of the band edges (methods run: r²SCAN+U) used 6.2 vCPU-hours.", "A calculation may also rest on runs that weren't added for it."]}}